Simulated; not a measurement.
{"formula": "FeNi5Al6", "space_group": "Cmmm", "property": "magnetic ordering temperature, exchange couplings and magnons", "method": {"name": "r²SCAN linear response, with a classical Monte Carlo", "program": "The DFT code and UppASD 6.0.2"}, "notes": ["The spins are turned slightly, with all the electrons free to relax, and the energy is mapped on E = −Σ J e·e over pairs of unit vectors, so a positive J favours parallel spins.", "The model leaves out anisotropy, which can hold a collinear order against a small gain.", "The Curie–Weiss temperature is much rougher than an ordering temperature, and can have the wrong sign where couplings compete.", "A coupling's neighbours are the number of such pairs that an atom of its first site has, on average.", "An element's sites are numbered as they come in the structure.", "The remaining notes are on the crystal's structure and ground state.", "r²SCAN puts the magnetic metals Cr, Fe and Co too low in energy beside many of their compounds, so one that has been made can seem unstable, most of all where that element is among its competing phases.", "r²SCAN can give a metal moments that are too large, or that the real one lacks, and can choose the wrong order."], "caution": "Some of these results are doubtful; see the notes after them.", "structure": {"cell": {"a": 4.042, "b": 12.132, "c": 5.767}, "sites": [["Fe", "2a", 0, 0, 0], ["Ni", "2d", 0, 0, 0.5], ["Ni", "4i", 0, 0.3308, 0], ["Ni", "4j", 0, 0.3306, 0.5], ["Al", "4l", 0, 0.5, 0.2491], ["Al", "8n", 0, 0.1653, 0.2496]], "relaxed_in": "r²SCAN", "starting_structure": "a calculated one from the Alexandria database"}, "values": {"curie_temperature_K": null, "mean_field_temperature_K": null, "curie_weiss_temperature_K": 257, "model_keeps_the_order": false, "magnon_bandwidth_meV": null, "mean_spins_with_what_they_induce_μB": {"Fe": 1.74}, "chief_couplings": [{"pair": "Fe–Fe", "distance_Å": 4.04, "neighbours": 2, "J_meV": -3.6}, {"pair": "Fe–Fe", "distance_Å": 5.77, "neighbours": 2, "J_meV": 13.8}, {"pair": "Fe–Fe", "distance_Å": 7.04, "neighbours": 4, "J_meV": 0.9}, {"pair": "Fe–Fe", "distance_Å": 8.08, "neighbours": 2, "J_meV": 1.2}, {"pair": "Fe–Fe", "distance_Å": 8.58, "neighbours": 4, "J_meV": 8.1}, {"pair": "Fe–Fe", "distance_Å": 10.33, "neighbours": 8, "J_meV": 0.9}]}, "ground_state": {"method": "r²SCAN", "program": "dft", "energy_above_hull_meV_per_atom": 10, "magnetic_order": "ferromagnetic"}, "notes_on_the_results": {"notes": ["In this calculation it is a metal. The moment on Ni2 (0.15 μB) counts as induced, and not as a spin. Induced moments are by Hirshfeld's partitioning.", "All of one atom's couplings add up to: Fe +66.4 meV. The model fades them out between 12 and 24 Å, and each sum is of the faded ones, though the chief couplings are given whole.", "Cooled in UppASD, the model ends in a spiral with a period of about 8.5 Å, 1.8 meV per spin below this order. That gain is 5.2% of the cooled state's energy. In that state the Fe–Fe pairs at 4.04 Å that are parallel in this order have a mean cosine of −0.57, and the Fe–Fe pairs at 7.04 Å that are parallel in this order have a mean cosine of −0.57.", "In a classical Monte Carlo (UppASD) the cooled state orders at 207 K, against 270 K in mean field. Since that state isn't the collinear order that was calculated, neither of its temperatures is given as a value. Couplings from small turns may not hold so far from the calculated order, so they suggest only that turning some spins would lower it.", "The response is on a k-mesh of 576 points, with a smearing of 0.1 eV.", "A metal's distant couplings converge slowly. In our test on 142 metals of up to 16 atoms, by the force theorem, a k-mesh 1.5 times as fine, with the couplings faded out by 36 Å, changed the mean-field temperature by a median 1%. It changed those stiffnesses and magnon speeds that we would give as values by a median 3%, and one in ten by over 14%, and it reversed the order's stability against small turns in 9 of the metals."]}, "run_times": {"this_property": ["r²SCAN single point (12 atoms, 120 k-points, spin-polarised, light settings): 7 s on 4 vCPUs (AMD EPYC).", "r²SCAN single point with exchange couplings (12 atoms, 576 k-points, spin-polarised): 16 min on 4 vCPUs (Intel Xeon).", "UppASD, classical Heisenberg Monte Carlo temperature scan with the model's ground state (1 spin and 208 couplings per cell, supercells of some thousands of spins): 4.5 min on 2 vCPUs (AMD EPYC).", "Together these used 74 vCPU-minutes."]}}